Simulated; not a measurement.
{"formula": "Li3Ca2YbPb3", "space_group": "P-6m2", "property": "orbital make-up of the electronic states", "method": {"name": "r²SCAN, with Löwdin's projections of the states", "program": "our DFT code", "known_error": "In our tests on 61 crystals, our DFT code and VASP agreed within 0.05 eV on a centre and 1 point on a share nine times in ten, but another choice of orbitals often changes a share by 10 to 60% of itself, and typically moves a centre by 0.1 eV, or by 0.3 for an early metal's d and 0.7 for a metal's p."}, "notes": ["Our DFT code projects the states on free atoms' orbitals, made orthogonal by Löwdin's method, and our own script averages over energy, so counts and shares are approximate.", "A shell's centre is the mean energy of the middle 80% of its filled states, over all its element's atoms, and its marks are the means around their 10% and 90% points. Its count includes its share of the bonds, so a formally empty shell has one too.", "Energies are from the Fermi level, and states are counted down to −12 eV, or −17 for Yb 5d, Pb 6s and Pb 6p. A shell may have gaps between its marks, so its centre is a mean and needn't be a level. Weight in a distant band can pull a mark far out, and the centre too.", "Densities of states are of both spins, and are converged to about 5%, except beside narrow peaks and in dips. Those at the Fermi level are averaged over about 0.1 eV, so beside a steep edge they take in its tail.", "The rest of the states lies in shells that aren't named, such as most elements' outer s, or in no orbital, as between the atoms. Most metals' empty p shells aren't projected on, so their neighbours' counts and shares take in part of that weight.", "The empty d shell of Ca is projected on for the shares, and not for the counts.", "The d shells of Ca and Yb are wide enough to take in part of the neighbours' states, so their weight in the filled states and at the Fermi level can be too high.", "These states are calculated without spin–orbit coupling, which would split Pb 6p and Yb 4f.", "The remaining notes are on the crystal's structure and ground state.", "r²SCAN binds trivalent Yb too weakly, by about 0.6 eV for each Yb atom beyond its usual error, and divalent YbCl₂ by 0.4, in our tests against measurement. It also puts Yb's filled 4f levels too high, which narrows the gap of a compound of divalent Yb or closes it."], "caution": "The crystal's structure or ground state is in some doubt; see the notes after the results.", "structure": {"cell": {"a": 4.904, "c": 11.012}, "sites": [["Li", "1a", 0, 0, 0], ["Li", "2h", "1/3", "2/3", 0.3052], ["Ca", "2i", "2/3", "1/3", 0.1657], ["Yb", "1f", "2/3", "1/3", 0.5], ["Pb", "1c", "1/3", "2/3", 0], ["Pb", "2g", 0, 0, 0.351]], "relaxed_in": "r²SCAN", "starting_structure": "a calculated one from the Open Quantum Materials Database"}, "values": {"filled_shells": {"Yb 5d": {"electrons_per_atom": 1.8, "centre_eV": -2.7, "lower_mark_eV": -8.4, "upper_mark_eV": -0.4}, "Yb 4f": {"electrons_per_atom": 13.7, "centre_eV": -0.61, "lower_mark_eV": -0.9, "upper_mark_eV": -0.3}, "Pb 6s": {"electrons_per_atom": 1.6, "centre_eV": -8.15, "lower_mark_eV": -9.0, "upper_mark_eV": -6.3}, "Pb 6p": {"electrons_per_atom": 3.7, "centre_eV": -1.28, "lower_mark_eV": -2.7, "upper_mark_eV": -0.3}}, "states_at_the_fermi_level_per_eV_per_atom": 0.58, "mean_states_per_eV_per_atom_in_ranges_from_the_fermi_level": {"−1.5 to 0 eV": 1.68, "−0.3 to 0 eV": 0.76, "0 to 0.3 eV": 0.25, "0 to 1.5 eV": 0.25}, "shares_at_the_fermi_level_percent": {"Yb 4f": 62, "Pb 6p": 24, "Ca 3d": 7, "Yb 5d": 4, "the rest": 2}, "states_at_the_fermi_level_per_eV_per_atom_of_its_element": {"Ca 3d": 0.2, "Yb 5d": 0.23, "Yb 4f": 3.23, "Pb 6s": 0.007, "Pb 6p": 0.41}}, "ground_state": {"method": "r²SCAN", "program": "our DFT code", "energy_above_hull_meV_per_atom": 0, "magnetic_order": "antiferromagnetic"}, "notes_on_the_results": {"notes": ["Within 1.5 eV of the Fermi level the density of states, per eV and atom and averaged over about 0.1 eV, is highest (4.91) at −0.70 eV. It stays above half of that from −0.83 to −0.53 eV. Within 1.5 eV of the Fermi level it is lowest (0.037) at +0.75 eV.", "The remaining notes are on the crystal's structure and ground state.", "DFT often gives a metal weak moments that the real one lacks, so this one's may not be real.", "Spin–orbit coupling takes the ground state's density of states at the Fermi level from 0.58 to 0.76 per eV per atom. So large a change may come from a sharp peak, and is then unreliable.", "Spin–orbit coupling takes the ground state's largest spin moment from 0.29 to 0.20 μB."]}, "run_times": {"this_property": ["Our DFT code, r²SCAN single point with density of states, 2 runs (18 atoms, 140 k-points, 672-point k-mesh for the density of states, spin-polarised): 3.7 min each on 16 vCPUs (Intel Xeon).", "Of these, the runs added for the analysis of the shells (methods run: r²SCAN) used 59 vCPU-minutes.", "Of these, the runs added for the analysis of the Fermi level (methods run: r²SCAN) used 59 vCPU-minutes.", "A calculation may also rest on runs that weren't added for it."]}}